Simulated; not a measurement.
{"formula": "RbCrMo2O8", "space_group": "P-3m1", "property": "Bader charges", "method": {"name": "r²SCAN+U (U = 1 eV on Cr and 2.7 eV on Mo), with Bader's analysis of the density", "program": "our DFT code", "known_error": "In our tests on over 100 crystals, our DFT code's and VASP's mean charges of an element differed by 0.01 e in the median, and by about 0.3 e at most, in perchlorates, where our DFT code's match a calculation with all the electrons."}, "notes": ["Sites are numbered by element in the order of the structure's list, and are given only where an element's atoms differ by 0.05 e or more.", "A Bader charge is not an oxidation state: in a salt it's usually smaller, and in an alloy it also counts how the atoms share the space.", "Our own script averages the atoms' charges, and gives any maximum of the density on a bond between two like atoms of a non-metal or metalloid to those atoms.", "The remaining notes are on the crystal's structure and ground state.", "In our tests on oxides, the gap in r²SCAN with a U missed measured ones by 0.5 eV on average, and was about as often too wide as too narrow.", "r²SCAN+U can choose the wrong magnetic order, or give one to a crystal that really has none."], "structure": {"cell": {"a": 5.664, "c": 7.447}, "sites": [["Rb", "1a", 0, 0, 0], ["Cr", "1b", 0, 0, 0.5], ["Mo", "2d", "1/3", "2/3", 0.2709], ["O", "2d", "1/3", "2/3", 0.0395], ["O", "6i", 0.161, 0.839, 0.3447]], "relaxed_in": "r²SCAN+U (U = 1 eV on Cr and 2.7 eV on Mo)", "starting_structure": "a calculated one from the Open Quantum Materials Database"}, "values": {"mean_charges_e": {"Rb": 0.9, "Cr": 2.01, "Mo": 2.77, "O": -1.06}, "charges_of_unlike_sites_e": {"O1": -0.96, "O2": -1.09}, "mean_basin_volumes_Å3": {"Rb": 25.4, "Cr": 7.5, "Mo": 11.5, "O": 17.7}}, "ground_state": {"method": "r²SCAN+U", "program": "our DFT code", "energy_above_hull_meV_per_atom": 0, "magnetic_order": "antiferromagnetic"}, "notes_on_the_results": {"notes": ["The basins leave out 4% of the cell, where the density is under 0.001 electrons per bohr³."]}, "run_times": {"this_property": ["Our DFT code, r²SCAN+U single point with Bader charges (24 atoms, 144 k-points, spin-polarised): 47 s on 16 vCPUs (Intel Xeon)."]}}